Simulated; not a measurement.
{"formula": "Ba3BN3", "space_group": "P4/mmm", "property": "orbital make-up of the electronic states", "method": {"name": "r²SCAN, with Löwdin's projections of the states", "program": "our DFT code", "known_error": "In our tests on 61 crystals, our DFT code and VASP agreed within 0.05 eV on a centre and 1 point on a share nine times in ten, but another choice of orbitals often changes a share by 10 to 60% of itself, and typically moves a centre by 0.1 eV, or by 0.3 for an early metal's d and 0.7 for a metal's p."}, "notes": ["Our DFT code projects the states on free atoms' orbitals, made orthogonal by Löwdin's method, and our own script averages over energy, so counts and shares are approximate.", "A shell's centre is the mean energy of the middle 80% of its filled states, over all its element's atoms, and its marks are the means around their 10% and 90% points. Its count includes its share of the bonds, so a formally empty shell has one too.", "What a shell has below the lowest energy that is counted, as in the 2s bands of N, O and F, is left out, so its count can be short.", "Energies are from the valence-band top, and states are counted down to −12 eV, or −17 for Ba 5p. A shell may have gaps between its marks, so its centre is a mean and needn't be a level. Weight in a distant band can pull a mark far out, and the centre too.", "The shares of the highest filled and the lowest empty state are means over any states that are degenerate with them. Those within 0.3 eV can differ, since a flatter band nearby can outweigh that state.", "The rest of the states lies in shells that aren't named, such as most elements' outer s, or in no orbital, as between the atoms. Most metals' empty p shells aren't projected on, so their neighbours' counts and shares take in part of that weight.", "The empty d shell of Ba is projected on for the shares, and not for the counts.", "The d shell of Ba is wide enough to take in part of the neighbours' states, so its weight in the filled states can be too high.", "These states are calculated without spin–orbit coupling, which would split Ba 5p."], "values": {"filled_shells": {"Ba 5p": {"electrons_per_atom": 5.9, "centre_eV": -12.82, "lower_mark_eV": -13.9, "upper_mark_eV": -11.8}, "B 2p": {"electrons_per_atom": 1.5, "centre_eV": -3.92, "lower_mark_eV": -4.3, "upper_mark_eV": -3.6}, "N 2p": {"electrons_per_atom": 4.5, "centre_eV": -2.23, "lower_mark_eV": -4.6, "upper_mark_eV": -0.4}}, "shares_within_0.3_eV_of_the_valence_band_top_percent": {"N 2p": 74, "Ba 5d": 17, "the rest": 8}, "shares_within_0.3_eV_of_the_conduction_band_bottom_percent": {"Ba 5d": 96, "N 2p": 3, "the rest": 1}, "shares_of_the_highest_filled_state_percent": {"N 2p": 86, "Ba 5d": 8, "the rest": 6}, "shares_of_the_lowest_empty_state_percent": {"Ba 5d": 100}}, "structure": {"cell": {"a": 4.127, "c": 8.67}, "sites": [["Ba", "1a", 0, 0, 0], ["Ba", "2h", 0.5, 0.5, 0.29], ["B", "1b", 0, 0, 0.5], ["N", "1c", 0.5, 0.5, 0], ["N", "2g", 0, 0, 0.3439]], "relaxed_in": "r²SCAN", "starting_structure": "a calculated one from the Open Quantum Materials Database"}, "ground_state": {"method": "r²SCAN", "program": "our DFT code", "energy_above_hull_meV_per_atom": 8, "magnetic_order": "none"}, "notes_on_the_results": {"notes": ["The highest energy at which Ba 5p holds most of the states is −12.17 eV, and the next band begins 1.25 eV above that.", "The remaining notes are on the crystal's structure and ground state.", "At its size, the gap in r²SCAN is typically 20 to 40% too narrow, by our tests, and can be under half the real one."]}, "run_times": {"this_property": ["Our DFT code, r²SCAN single point with density of states, 2 runs (7 atoms, 196 k-points, 1,372-point k-mesh for the density of states): 8 to 10 s each on 16 vCPUs (AMD EPYC).", "Of these, the runs added for the analysis of the shells (methods run: r²SCAN) used 2.1 vCPU-minutes.", "Of these, the runs added for the analysis of the band edges (methods run: r²SCAN) used 2.7 vCPU-minutes.", "A calculation may also rest on runs that weren't added for it."]}}